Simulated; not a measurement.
{"formula": "SrRhIrAs2", "space_group": "I-4m2", "property": "optical response and colour of a metal", "method": {"name": "r²SCAN", "program": "dft", "known_error": "In our tests on 21 metals, its reflectance near 633 nm missed the measured one by 4 percentage points in the median, but by 19 to 28 in copper, TiN and AuAl₂, and in an earlier test by 38 in VN."}, "notes": ["The spectrum is that of independent particles, without local fields or spin–orbit coupling. The free electrons' damping isn't calculated, but taken as 0.1 eV. The transitions between bands are smeared by 0.1 eV, and their lifetimes, which would smooth peaks and dips, are left out.", "A reflectance is a flat surface's at normal incidence, and the colour is that of its mirror reflection in daylight. They and ε are means over polarisations. The film is free-standing and has that mean ε, and the sunlight is AM1.5G. The sphere is far smaller than the wavelength, and a value for a range is a mean over photon energy.", "The lowest plasmon is taken as the first energy at which ε₁ rises through zero with an ε₂ under 2, or under 5 if that zero is sharp. The strongest peak of energy loss can lie far higher. Over 8 eV ε₁ often grazes zero, so the plasmon can be many eV wide, and another zero could have counted. Its energy hasn't been tested against measurement."], "values": {"unscreened_plasma_energy_of_free_electrons_eV": 4.26, "least_unscreened_plasma_energy_over_polarisations_eV": 4.12, "polarisation_of_plasmon_and_onset": "none, as they are those of the mean ε", "lowest_plasmon_eV": 15.66, "interband_onset_eV": null, "reflectance_percent": {"450 nm": 39, "550 nm": 38, "633 nm": 43, "650 nm": 43}, "permittivity_at_633_nm": {"ε1": 4.5, "ε2": 11}, "interband_ε2": {"0.5 eV": 25, "0.75 eV": 18, "1 eV": 14, "1.25 eV": 17, "1.5 eV": 13, "2 eV": 11, "3 eV": 11, "5 eV": 6.5}, "colour_CIELAB": {"L*": 69, "a*": 3, "b*": 1, "C*": 3}, "sunlight_absorbed_by_an_opaque_piece_percent": 51, "daylight_through_a_10_nm_film_percent": 36, "width_of_hyperbolic_range_eV": 0.0, "absorption_of_a_small_sphere_in_water_um2_per_um3": {"400 to 700 nm": 18, "700 to 1350 nm": 9.2}, "mean_interband_ε2_from_800_to_2500_nm": 16}, "structure": {"cell": {"a": 4.042, "c": 12.282}, "sites": [["Sr", "2a", 0, 0, 0], ["Rh", "2c", 0, 0.5, 0.25], ["Ir", "2d", 0, 0.5, 0.75], ["As", "4e", 0, 0, 0.3633]], "relaxed_in": "r²SCAN", "starting_structure": "a calculated one from the Alexandria database"}, "ground_state": {"method": "r²SCAN", "program": "dft", "energy_above_hull_meV_per_atom": 7, "magnetic_order": "none"}, "notes_on_the_results": {"notes": ["The free electrons' plasma energy is 4.26 eV (4.1 across c and 4.5 along c). The mean ε₁ first rises through zero at 1.15 eV, but with an ε₂ of 17 that is too damped to count as a plasmon. The lowest zero that is sharp, or has little loss, is the plasmon at 15.66 eV. By axis, the lowest plasmons are: none under 8 eV (a zero at 1.01 eV is too damped) across c and 7.97 eV (a zero at 2.20 eV is too damped) along c.", "The mean ε₂ of the transitions between bands is already over 1 at 0.3 eV, the lowest energy that is looked at, so no onset is given. A clear window, in which it stays under 1 just above the plasmon, is looked for only where the plasmon lies under 5 eV.", "At 633 nm, by axis, ε is 7.7 + 14i across c and −2.1 + 6.6i along c.", "Between 0.5 and 5 eV, a small sphere of it in water absorbs with its most prominent peak at 2.16 eV, where its cross-section for each volume is 18 μm² per μm³ and ε is −0.38 + 5.1i for the polarisation that absorbs most. By 5 eV that cross-section has risen further, to 75. The sphere's plasmon needs ε₁ near −3.5 and a small ε₂.", "From 3.93 eV to 5.52 eV, ε₁ is negative for one polarisation and positive for another, and that is the widest of several such stretches. But to count as hyperbolic it has to be larger in size than ε₂ in both, and no such range is 0.05 eV wide. Within that stretch it comes nearest at 4.92 eV, where ε is −2.3 + 5.4i across c and 6.2 + 9.0i along c."]}, "run_times": {"this_property": ["r²SCAN single point with independent-particle optics (5 atoms, 576 k-points, 83 bands, k·p interpolation between the k-points): 60 s on 4 vCPUs (AMD EPYC)."]}}